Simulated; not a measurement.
{"material": "amorphous La₆₆Al₂₁Ti₁₃ oxide", "family": "amorphous high-κ oxides", "design": {"base": "La", "second": "Ti", "second_percent": 13, "third": "Al", "third_percent": 21, "fourth": null, "fourth_percent": 0, "nitrogen": 0}, "nominal_atomic_percent": {"Al": 8.19, "La": 25.73, "O": 61.01, "Ti": 5.07}, "method": "One cell of this glass, which learned potentials quenched from the melt and DFT then relaxed. One cell's values scatter about the glass's. Springs kept the hot anions from pairing. So fast a quench leaves more disorder than a real glass has, and the composition may really crystallise or unmix. VASP then calculated the cells in r²SCAN+rVV10 at one k-point, without spin. A cell counts as relaxed if no force is over 0.15 eV/Å. A learned potential proposes how the ions follow a strain or a field, and directions in which it slides are pinned. That can leave one cell's modulus a fifth too high. The moduli are Voigt's averages, an upper bound. Neighbours are counted within 1.32 times the cation's usual distance to its three nearest anions, and their means are over the cations. The mean bond length averages each kind of bond's median. The formation energy is from the elements' crystals and molecules, whose runs had their own cutoff and k-meshes, with no correction. The electrons' responses are plain r²SCAN's. The spectrum is of independent electrons on a finer mesh, with the empty bands raised by HSE06's shift. Tauc's line is fitted where α is 30,000 to 200,000 per cm, and no gap is given where it ends well below the cells' lowest transitions. The index is at 633 nm, from ε∞ in a finite field, with that spectrum's dispersion.", "check_against_measurements": {"summary": "Against measurements on dense films and bulk glasses of oxides and oxynitrides, this method's mean error, and its root-mean-square error in a change, were: density 1% low and 5% (45 cases); Young's modulus 18% low and 21% (29 cases); index 1% high and 3% (34 cases); dielectric constant κ 3% low and 37% (76 cases); Tauc gap 13% low and 23% (31 cases, and 1 with no value). Over amorphous materials of all sorts, they were 1% high and 2% for 50 bond lengths, and 1% high and 13% for 53 coordination numbers. No formation energy or thermal conductivity was compared.", "properties": {"density": {"bar": "met", "least_change_taken_as_resolved": "12%"}, "Young's modulus": {"bar": "missed, with an error in a change of 21% (23% among films), against a bar of 11% and 64% for predicting no change", "least_change_taken_as_resolved": "26%"}, "refractive index": {"bar": "missed, with an error in a change of 4.1% among films, against a bar of 3.5% and 19% for predicting no change", "least_change_taken_as_resolved": "7%"}, "dielectric constant κ": {"bar": "missed, with an error in a change of 37% (45% among films), against a bar of 15% and 90% for predicting no change", "least_change_taken_as_resolved": "57%"}, "Tauc gap": {"bar": "missed, with an error in a change of 23%, against a bar of 9% and 39% for predicting no change", "least_change_taken_as_resolved": "26%"}, "mean bond length": {"bar": "missed, with an error in a change of 2.7% among films, against a bar of 2% and 22% for predicting no change", "least_change_taken_as_resolved": "4%"}, "mean coordination number": {"bar": "missed, with an error in a change of 13% (15% among films), against a bar of 10% and 69% for predicting no change", "least_change_taken_as_resolved": "17%"}}}, "known_limit": "In the comparison with measurements, five of nine films with much La or Zr had a calculated κ of 1.6 to 1.8 times the measured one, though two of LaLuO₃ had a third too little. So a rise in κ that comes from adding either may not be real.", "atoms_in_the_cell": {"Al": 8, "La": 26, "O": 61, "Ti": 5}, "density_g_per_cm3": 5.495, "youngs_modulus_gpa": 79.49, "mean_coordination": 6.103, "mean_bond_length_angstrom": 2.315, "formation_energy_ev_per_atom": -3.581, "static_dielectric_constant": 21.1, "refractive_index": 2.019, "tauc_gap_ev": 4.767, "bulk_modulus_gpa": 79.52, "shear_modulus_gpa": 29.807, "electronic_dielectric_constant": 3.952, "hse06_gap_between_levels_at_gamma_ev": 4.114, "failures": [], "structure_from_the_learned_potential": {"cubic_cell_side_angstrom": 11.566, "positions_angstrom": {"Al": [[8.43, 9.92, 2.799], [7.799, 6.881, 10.208], [11.461, 6.238, 6.85], [3.454, 11.215, 1.409], [11.227, 8.624, 2.738], [6.532, 4.394, 4.736], [3.236, 2.057, 6.889], [3.574, 5.175, 2.336]], "La": [[1.454, 4.724, 9.214], [9.44, 6.322, 4.371], [0.868, 10.564, 8.261], [0.463, 5.05, 1.775], [9.955, 10.343, 11.183], [5.338, 7.221, 4.139], [7.533, 9.776, 8.388], [2.909, 4.851, 5.508], [0.597, 0.237, 2.48], [6.034, 9.174, 0.725], [9.117, 2.151, 3.239], [3.291, 2.376, 11.482], [7.754, 4.93, 1.244], [9.14, 4.338, 8.819], [0.141, 2.548, 5.867], [6.931, 1.451, 6.392], [4.568, 5.797, 11.252], [7.157, 1.702, 11.104], [5.598, 3.804, 8.705], [4.698, 2.1, 3.326], [4.422, 11.249, 9.306], [10.134, 10.541, 5.501], [3.508, 7.864, 7.747], [2.909, 11.048, 5.304], [1.93, 8.298, 11.305], [9.688, 1.165, 8.365]], "O": [[8.434, 11.565, 9.938], [2.075, 0.43, 0.598], [3.527, 4.107, 9.925], [10.02, 10.457, 7.802], [2.566, 5.923, 0.983], [9.251, 11.345, 3.408], [10.533, 1.02, 0.969], [0.638, 9.57, 3.966], [5.869, 8.015, 8.121], [7.608, 2.505, 8.489], [6.875, 2.716, 4.336], [3.025, 6.819, 9.785], [0.85, 3.256, 11.396], [2.208, 4.595, 3.309], [6.076, 10.025, 10.294], [0.223, 6.427, 11.14], [4.829, 4.58, 4.175], [0.509, 0.176, 6.093], [9.455, 1.498, 5.926], [2.672, 9.564, 9.301], [6.64, 7.039, 11.475], [4.775, 9.238, 5.472], [7.017, 4.711, 6.413], [7.284, 5.584, 3.648], [9.543, 2.707, 10.562], [5.921, 11.259, 7.657], [9.762, 4.749, 2.536], [1.837, 9.135, 6.402], [3.699, 9.583, 0.85], [4.813, 0.766, 1.21], [2.183, 3.392, 7.324], [7.344, 5.99, 8.746], [5.05, 1.805, 10.011], [11.133, 7.667, 5.871], [2.943, 11.489, 3.071], [4.26, 3.757, 1.492], [4.897, 2.566, 6.931], [9.536, 8.622, 3.277], [6.764, 9.418, 3.374], [7.747, 10.536, 5.921], [11.429, 2.139, 3.566], [4.825, 6.48, 2.093], [10.77, 6.252, 8.486], [4.796, 6.214, 6.493], [2.735, 7.185, 4.669], [2.878, 0.481, 7.585], [8.857, 8.294, 10.009], [9.159, 5.87, 10.769], [11.427, 0.577, 9.943], [7.407, 7.461, 5.791], [6.563, 4.132, 10.877], [1.619, 6.176, 7.168], [5.443, 0.245, 4.713], [2.909, 1.965, 5.137], [0.175, 7.03, 3.216], [8.173, 10.059, 1.095], [0.016, 9.464, 1.272], [7.695, 2.683, 1.534], [11.501, 8.797, 9.96], [11.075, 3.18, 8.24], [10.775, 4.963, 5.865]], "Ti": [[6.549, 6.596, 7.079], [6.214, 10.217, 4.998], [11.099, 1.983, 11.112], [10.571, 7.19, 10.065], [1.21, 8.075, 5.0]]}}, "structure_relaxed_by_dft": {"cubic_cell_side_angstrom": 11.508, "positions_angstrom": {"Al": [[8.399, 9.932, 2.897], [7.736, 6.755, 10.116], [11.296, 6.39, 6.828], [3.443, 11.098, 1.416], [11.237, 8.54, 2.802], [6.496, 4.465, 4.592], [3.213, 2.08, 6.852], [3.596, 5.164, 2.438]], "La": [[1.315, 4.586, 9.249], [9.361, 6.341, 4.317], [0.871, 10.477, 8.302], [0.478, 4.915, 1.842], [9.899, 10.243, 11.137], [5.336, 7.37, 4.05], [7.596, 9.662, 8.323], [2.999, 4.863, 5.522], [0.549, 0.182, 2.46], [6.051, 9.132, 0.691], [9.11, 2.168, 3.2], [3.287, 2.287, 11.409], [7.683, 4.889, 1.195], [9.106, 4.262, 7.853], [0.222, 2.552, 5.768], [6.938, 1.596, 6.249], [4.449, 5.752, 11.235], [7.156, 1.606, 11.014], [5.554, 3.772, 8.733], [4.611, 2.059, 3.283], [4.445, 11.138, 9.126], [10.16, 10.167, 5.528], [3.513, 7.84, 7.75], [2.89, 10.955, 5.271], [1.885, 8.205, 11.324], [9.674, 1.106, 8.254]], "O": [[8.408, 11.447, 9.806], [2.067, 0.321, 0.561], [3.449, 4.017, 9.882], [10.026, 10.265, 7.853], [2.527, 5.932, 1.094], [9.374, 11.288, 3.485], [10.421, 0.96, 0.936], [0.709, 9.474, 4.014], [5.868, 7.859, 8.265], [7.52, 2.472, 8.378], [6.793, 2.78, 4.196], [2.878, 6.705, 9.665], [0.843, 3.208, 11.307], [2.197, 4.57, 3.405], [6.114, 10.094, 10.242], [0.215, 6.287, 11.176], [4.796, 4.645, 4.041], [0.305, 0.238, 6.148], [9.316, 2.169, 5.983], [2.709, 9.499, 9.321], [6.527, 6.997, 11.332], [4.674, 9.2, 5.481], [7.132, 4.748, 6.238], [7.22, 5.723, 3.58], [9.482, 2.587, 10.372], [5.767, 10.88, 7.275], [9.692, 4.667, 2.594], [1.848, 9.104, 6.422], [3.727, 9.447, 0.94], [4.802, 0.716, 1.214], [2.195, 3.459, 7.274], [7.394, 5.802, 8.658], [5.025, 1.71, 9.894], [10.906, 7.787, 5.863], [2.916, 11.471, 3.058], [4.107, 3.698, 1.523], [4.867, 2.626, 6.837], [9.527, 8.603, 3.306], [6.794, 9.455, 3.591], [7.883, 10.753, 5.968], [11.445, 2.185, 3.449], [4.845, 6.458, 2.047], [10.801, 6.167, 8.499], [4.841, 6.211, 6.438], [2.858, 7.246, 4.499], [2.819, 0.519, 7.555], [8.767, 8.195, 9.899], [9.084, 5.874, 10.868], [11.359, 0.519, 9.885], [7.476, 7.63, 5.977], [6.332, 4.09, 10.917], [1.526, 6.408, 6.672], [5.408, 0.261, 4.713], [2.835, 1.944, 5.12], [0.18, 6.929, 3.307], [8.136, 10.066, 1.182], [0.044, 9.355, 1.307], [7.714, 2.63, 1.463], [11.427, 8.673, 10.01], [11.114, 3.106, 8.17], [10.497, 5.061, 6.002]], "Ti": [[6.555, 6.591, 7.084], [6.162, 10.263, 5.308], [10.992, 1.943, 11.024], [10.483, 7.03, 10.12], [1.306, 7.912, 5.067]]}}, "run_times": ["melt and quench on the learned potential PET-MAD-S 1.6 (with VASP's single points, to correct its pressure), 6 runs (100 atoms): 4,519 to 8,918 s each on 4 vCPUs (AMD EPYC, Intel Xeon).", "r²SCAN+rVV10 relaxation in VASP, 6 runs (100 atoms): 498 to 3,023 s each on 16 vCPUs (AMD EPYC, Intel Xeon).", "r²SCAN response to a field in VASP, 4 runs (100 atoms): 2,038 to 3,104 s each on 16 vCPUs (AMD EPYC, Intel Xeon).", "r²SCAN+rVV10 force constants in VASP, 4 runs (100 atoms): 1,091 to 1,825 s each on 16 vCPUs (AMD EPYC, Intel Xeon).", "r²SCAN+rVV10 elastic constants in VASP, 6 runs (100 atoms): 1,856 to 4,074 s each on 16 vCPUs (AMD EPYC, Intel Xeon).", "HSE06 levels in VASP, 4 runs (100 atoms): 391 to 530 s each on 16 vCPUs (AMD EPYC, Intel Xeon).", "r²SCAN optical spectrum in VASP, 4 runs (100 atoms): 989 to 2,034 s each on 16 vCPUs (AMD EPYC, Intel Xeon).", "r²SCAN response to a field in VASP (again, by damped steps, as the Born charges had missed their sum rule) (100 atoms): 2,863 s on 16 vCPUs (Intel Xeon)."]}